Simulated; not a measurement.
{"formula": "EuSc2Se4", "space_group": "Pnma", "property": "altermagnetism and spin splitting", "method": {"name": "r²SCAN", "program": "dft", "known_error": "Its classing of a given order agreed with a second analysis for all 137 antiferromagnets in our tests, so it is as sure as the calculated order and structure."}, "notes": ["These values belong to the calculated collinear order, which may well not be the real one, and another order would have others.", "The remaining notes are on the crystal's structure and ground state.", "r²SCAN can make the volume of a compound of divalent Eu 5% too small.", "r²SCAN puts europium's filled 4f states too high, so the real gap may be much wider than r²SCAN's.", "r²SCAN can choose the wrong magnetic order, or give one to a crystal that really has none."], "caution": "Some of these results are doubtful; see the notes after them.", "structure": {"cell": {"a": 12.142, "b": 3.938, "c": 14.238}, "sites": [["Eu", "4c", 0.2385, 0.25, 0.1688], ["Sc", "4c", 0.0565, 0.25, 0.3889], ["Sc", "4c", 0.0834, 0.25, 0.9037], ["Se", "4c", 0.0916, 0.25, 0.5747], ["Se", "4c", 0.2973, 0.25, 0.8366], ["Se", "4c", 0.3749, 0.25, 0.5308], ["Se", "4c", 0.4696, 0.25, 0.2851]], "relaxed_in": "r²SCAN", "starting_structure": "a calculated one from the Materials Project"}, "values": {"is_altermagnet": false, "largest_spin_moment_within_a_sphere_μB": 6.84, "best_other_order_less_best_altermagnet_meV_per_magnetic_atom": -0.4}, "ground_state": {"method": "r²SCAN", "program": "dft", "energy_above_hull_meV_per_atom": 0, "magnetic_order": "antiferromagnetic", "kind_of_order_is_decided_in_this_method": false}, "notes_on_the_results": {"notes": ["In the calculated order, spins are parallel out to 3.94 Å, and opposed in all of the Eu–Eu pairs at 6.50 Å and in none at 7.39 Å. The real crystal's pattern can be another.", "It isn't an altermagnet, since an inversion takes one spin's atoms to the other's, which makes the two spins' bands the same at every k-point. Of the orders that were searched, the best altermagnet lies within 1 meV per Eu of it, which is too close to rank. That compares the best order of each sort on the structure and k-points of the search's rougher runs, and so leaves out what each gains by relaxing.", "The remaining notes are on the crystal's structure and ground state.", "The magnetic order is undecided, since the lowest states are too close to rank with confidence."]}}